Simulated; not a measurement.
{"formula": "Ni2CuZn", "space_group": "Cm", "property": "plasma frequency and Fermi velocity", "method": {"name": "r²SCAN", "program": "The DFT code and BoltzTraP2 26.3.1", "known_error": "In our tests on 28 metals, its plasma frequencies missed the measured ones by 13% in the median and were mostly too high, most of all in the magnets Fe and FeSn, at 1.7 and 2.6 times the measured."}, "notes": ["BoltzTraP2 interpolated the bands from 1352 irreducible k-points. The sums over the Fermi surface are at 300 K, without spin–orbit coupling. The plasma frequency is Drude's, unscreened. All electrons are taken to have one mean free path λ, which isn't calculated. Correlations that make electrons heavier are left out."], "caution": "The crystal's structure or ground state is in some doubt; see the notes after the results.", "values": {"plasma_frequency_eV": 5.25, "rms_fermi_velocity_1e5_m_per_s": 4.38, "resistivity_times_mean_free_path_1e-16_ohm_m2": 8.13, "lowest_plasma_frequency_eV": 5.1, "highest_plasma_frequency_eV": 5.52, "resistivity_times_mean_free_path_along_best_axis_1e-16_ohm_m2": 6.69, "resistivity_times_mean_free_path_along_worst_axis_1e-16_ohm_m2": 9.59}, "structure": {"cell": {"a": 8.328, "b": 2.556, "c": 4.302, "beta": 101.12}, "sites": [["Ni", "2a", 0, 0, 0], ["Ni", "2a", 0.2549, 0, 0.7534], ["Cu", "2a", 0.5046, 0, 0.5099], ["Zn", "2a", 0.75, 0, 0.2478]], "relaxed_in": "r²SCAN", "starting_structure": "a calculated one from the Alexandria database"}, "ground_state": {"method": "r²SCAN", "program": "dft", "energy_above_hull_meV_per_atom": 53, "magnetic_order": "none"}, "notes_on_the_results": {"notes": ["The plasma frequency is 5.52 eV along b, 5.11 at 8° from [101] and 5.10 at 27° from c, with a root mean square of 5.25. On their own k-mesh, these sums have 0.62 states per eV and atom at the Fermi level.", "The resistivity times λ is 6.69 × 10⁻¹⁶ Ω m² along b, 8.67 along a and 9.59 normal to the ab plane, with a harmonic mean of 8.13.", "The remaining notes are on the crystal's structure and ground state.", "Another structure of this formula, one from the Materials Project in space group Fm-3m, lies 31 meV per atom below the crystal."]}, "run_times": {"this_property": ["r²SCAN single point with band energies, 2 runs (4 atoms, 972 k-points): 26 s (bands at 320 k-points) and 29 s (bands at 457 k-points) on 4 vCPUs (Intel Xeon).", "r²SCAN single point with band energies (4 atoms, 972 k-points, bands at 1,352 k-points): 21 s on 16 vCPUs (Intel Xeon).", "BoltzTraP2, band interpolation and Boltzmann transport, 2 runs (4 atoms, 6 bands): 13 s (457 irreducible k-points) and 16 s (1,352 irreducible k-points) on 4 vCPUs (Intel Xeon).", "Together these used 11 vCPU-minutes."]}}